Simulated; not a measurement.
{"formula": "K3TlSc2O6", "space_group": "C2/m", "property": "band gap", "method": {"name": "HSE06, without phonons or spin–orbit coupling, but for the values that name the coupling", "program": "dft", "known_error": "In our tests on 150 semiconductors to which it gave 1 to 4 eV, HSE06 missed the measured gap by 0.3 eV on average, and was up to about 1 eV too narrow in ionic ones."}, "notes": ["The change that spin–orbit coupling makes to the gap is from HSE06 made self-consistent with it.", "Coordinates of k are in the reciprocal axes of the conventional cell."], "structure": {"cell": {"a": 5.69, "b": 9.857, "c": 6.42, "beta": 107.17}, "sites": [["K", "2a", 0, 0, 0], ["K", "4g", 0, 0.3363, 0], ["Tl", "2d", 0, 0.5, 0.5], ["Sc", "4h", 0, 0.1669, 0.5], ["O", "4i", 0.2073, 0, 0.6844], ["O", "8j", 0.2391, 0.3226, 0.6853]], "relaxed_in": "r²SCAN", "starting_structure": "a calculated one from the Alexandria database"}, "values": {"band_gap_eV": 3.73, "gap_type": "indirect", "valence_top_at": "zone-boundary point k = (0, 1, 0.5)", "conduction_bottom_at": "Γ", "least_direct_gap_eV": 3.82, "least_direct_gap_at": "Γ", "band_gap_with_spin_orbit_eV": 3.73, "least_direct_gap_with_spin_orbit_eV": 3.81}, "ground_state": {"method": "r²SCAN", "program": "dft", "energy_above_hull_meV_per_atom": 30, "band_gap_eV": 2.81, "band_gap_with_spin_orbit_eV": 2.81, "magnetic_order": "none"}, "run_times": {"this_property": ["HSE06 single point with band energies, 2 runs (12 atoms): 6 s (3×3×3 k-mesh, bands at 1 k-point) and 26 s (4×4×4 k-mesh, bands at 2 k-points) on 16 vCPUs (Intel Xeon).", "HSE06+SOC single point with band energies (12 atoms, 3×3×3 k-mesh, bands at 1 k-point): 90 s on 16 vCPUs (Intel Xeon).", "Together these used 33 vCPU-minutes."]}}